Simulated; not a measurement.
{"formula": "YNi2B2C", "space_group": "I4/mmm", "property": "the elastic constants, and the bulk, shear and Young's moduli", "method": {"name": "small strains, starting from the crystal as relaxed in revPBE", "program": "our DFT code", "run_in": "revPBE", "as_run": ["Our DFT code strained the relaxed crystal, in revPBE."], "in_general": "The cell is strained slightly along each independent direction, its atoms are relaxed, and the elastic constants are read from the stresses, in the ground state's own method and magnetic order. The moduli are Hill's means for a dense polycrystal at 0 K. They say how a perfect crystal gives at first, and nothing of when it yields or breaks. Our DFT code, VASP or ABINIT gives the forces and stresses, and our own scripts fit the constants to them. Outside our DFT code they also relax the atoms, and they correct VASP's stress for its cutoff."}, "notes": ["Our DFT code strained the relaxed crystal, in revPBE."], "structure": {"cell": {"a": 3.559, "c": 10.493}, "sites": [["Y", "2a", 0, 0, 0], ["Ni", "4d", 0, 0.5, 0.25], ["B", "4e", 0, 0, 0.357], ["C", "2b", 0, 0, 0.5]], "relaxed_in": "revPBE", "starting_structure": "a calculated one from the Materials Project"}, "values": {"bulk_modulus_in_GPa": 175, "shear_modulus_in_GPa": 73, "Young's_modulus_in_GPa": 191}, "notes_on_the_results": {"notes": ["Elastic constants in GPa (atoms relaxed under strains of about 2%, x along a and y in the plane of a and b): C₁₁ = 268, C₁₂ = 129, C₁₃ = 130, C₃₃ = 260, C₄₄ = 59.5, C₆₆ = 122.", "A polycrystal, by Hill's mean: bulk modulus 175 GPa, shear modulus 72.6 GPa, Young's modulus 191 GPa, Poisson's ratio 0.32."]}, "run_times": {"this_calculation": ["Our DFT code, revPBE relaxation in a fixed cell for the elastic constants, 4 runs (6 atoms, 19×19×19 k-mesh, 4 steps): 27 to 58 s each on 16 vCPUs (AMD EPYC), summing to 2.9 min."]}}